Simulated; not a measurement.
{"formula": "Ta3H2", "space_group": "C2/m", "property": "Bader charges", "method": {"name": "r²SCAN, with Bader's analysis of the density", "program": "our DFT code", "known_error": "In our tests on over 100 crystals, our DFT code's and VASP's mean charges of an element differed by 0.01 e in the median, and by about 0.3 e at most, in perchlorates, where our DFT code's match a calculation with all the electrons."}, "notes": ["Sites are numbered by element in the order of the structure's list, and are given only where an element's atoms differ by 0.05 e or more.", "A Bader charge is not an oxidation state: in a salt it's usually smaller, and in an alloy it also counts how the atoms share the space.", "Our own script averages the atoms' charges, and gives any maximum of the density on a bond between two like atoms of a non-metal or metalloid to those atoms.", "Electrons between the atoms, as in an electride, count as an atom's unless the density has a maximum there.", "The values leave out spin–orbit coupling."], "values": {"mean_charges_e": {"Ta": 0.49, "H": -0.74}, "charges_of_unlike_sites_e": {"Ta1": 0.63, "Ta2": 0.42}, "mean_basin_volumes_Å3": {"Ta": 16.6, "H": 4.5}}, "structure": {"cell": {"a": 8.453, "b": 4.797, "c": 2.906, "beta": 91.11}, "sites": [["Ta", "2a", 0, 0, 0], ["Ta", "4i", 0.3261, 0, 0.3279], ["H", "4h", 0, 0.2605, 0.5]], "relaxed_in": "r²SCAN", "starting_structure": "a calculated one from the Alexandria database"}, "ground_state": {"method": "r²SCAN", "program": "our DFT code", "energy_above_hull_meV_per_atom": 12, "magnetic_order": "none"}, "run_times": {"this_property": ["Our DFT code, r²SCAN single point with Bader charges (5 atoms, 1,536 k-points): 44 s on 4 vCPUs (Intel Xeon)."]}}